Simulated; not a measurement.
{"formula": "HfNiAl", "space_group": "P-62m", "property": "Raman spectrum", "method": {"name": "harmonic modes at Γ, from force constants by perturbation theory in r²SCAN", "program": "The DFT code, with our own scripts for the modes and their symmetries", "known_error": "In our tests on 8 metals, half of 23 measured Raman lines were met within 2.1%, but three were 13 to 15% off."}, "notes": ["The lines' areas aren't calculated.", "The k-points can move a metal's low modes far: in our tests a denser mesh raised one by half in one metal, and made a large imaginary one real in another.", "The values leave out spin–orbit coupling."], "caution": "Some of these results are doubtful; see the notes after them.", "structure": {"cell": {"a": 6.837, "c": 3.43}, "sites": [["Hf", "3f", 0.4084, 0, 0], ["Ni", "1a", 0, 0, 0], ["Ni", "2d", "1/3", "2/3", 0.5], ["Al", "3g", 0.7504, 0, 0.5]], "relaxed_in": "r²SCAN", "starting_structure": "a calculated one from the Materials Project"}, "values": {"lines_allowed_by_symmetry": 10, "strongest_line_cm-1": null, "strongest_line_percent_of_area": null, "strongest_line_efficiency_1e-9_per_cm_per_sr": null, "total_efficiency_1e-9_per_cm_per_sr": null, "lines": [{"frequency_cm-1": 108, "symmetry": "A1′", "kinetic_energy_and_motion": "Hf 97%"}, {"frequency_cm-1": 111, "symmetry": "E″", "kinetic_energy_and_motion": "Hf 100%"}, {"frequency_cm-1": 113, "symmetry": "E′", "kinetic_energy_and_motion": "Hf 94%"}, {"frequency_cm-1": 164, "symmetry": "E′", "kinetic_energy_and_motion": "Ni 67%, Hf 27%"}, {"frequency_cm-1": 176, "symmetry": "E′", "kinetic_energy_and_motion": "Ni 91%"}, {"frequency_cm-1": 208, "symmetry": "E′", "kinetic_energy_and_motion": "Ni 97%"}, {"frequency_cm-1": 293, "symmetry": "E′", "kinetic_energy_and_motion": "Al 89%"}, {"frequency_cm-1": 302, "symmetry": "E″", "kinetic_energy_and_motion": "Al 100%"}, {"frequency_cm-1": 329, "symmetry": "E′", "kinetic_energy_and_motion": "Al 85%"}, {"frequency_cm-1": 339, "symmetry": "A1′", "kinetic_energy_and_motion": "Al 97%"}], "optical_modes_by_where_symmetry_allows_them": {"Raman": "2A1′ + 2E″", "infrared": "3A2″", "Raman and infrared": "6E′", "neither Raman nor infrared": "A1″ + 2A2′"}}, "ground_state": {"method": "r²SCAN", "program": "dft", "energy_above_hull_meV_per_atom": 0, "magnetic_order": "none"}, "notes_on_the_results": {"notes": ["In r²SCAN the crystal has no gap, so any laser would be in resonance.", "Its harmonic spectrum, by frozen waves, has a mode of 36i cm⁻¹ at A, so the crystal may distort at 0 K, and all of this is for the undistorted structure."]}, "run_times": {"this_property": ["r²SCAN DFPT Γ-point phonons with their ground state (9 atoms, 896 k-points): 28 min on 16 vCPUs (AMD EPYC)."]}}